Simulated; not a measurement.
{"formula": "Ta", "space_group": "Im-3m", "property": "electron–phonon coupling and superconductivity", "method": {"name": "Harmonic phonons and their coupling to the electrons by linear response in PBEsol, with spin–orbit coupling, and then the isotropic Eliashberg equations, with an assumed μ* of 0.13, the conventional value (arXiv:cond-mat/9604124), which we take at the phonons' root mean square energy", "program": "dft", "known_error": "In our tests on 11 heavy superconductors it gave 0.4 to 3.4 times the measured transition temperatures, and typically 0.8 times."}, "notes": ["The mesh of phonons stands for a supercell 14 Å wide. The electrons' smearing of 0.4 eV, with which the phonons were calculated, can hide a weak charge-density wave.", "Our own script gets the gap at 0 K, which is Δ and not 2Δ, from the isotropic transition by Mitrović's fit, the coherence length from that gap, and the penetration depth from λ and the plasma energy, as means over directions for a crystal without defects.", "It's in PBEsol since the DFT code's linear response in r²SCAN doesn't take spin–orbit coupling.", "The remaining notes are on the crystal's structure and ground state.", "A real form can lie above another if it is made at high pressure or temperature. DFT can also misrank two forms, as r²SCAN puts rutile above anatase, and hcp Co above bcc."], "caution": "Some of these results are doubtful; see the notes after them.", "structure": {"cell": {"a": 3.305}, "sites": [["Ta", "2a", 0, 0, 0]], "relaxed_in": "r²SCAN", "starting_structure": "a measured one from the Crystallography Open Database"}, "values": {"electron_phonon_coupling_lambda": 0.95, "most_strongly_coupled_share_of_the_zone_that_gives_half_of_lambda_percent": 43, "superconducting_temperature_K": 7.8, "superconducting_temperature_at_other_mu_star_K": {"0.10": 9.4, "0.16": 6.2}, "superconducting_temperature_anisotropic_K": 7.9, "superconducting_temperature_by_mcmillans_formula_K": 7.9, "superconducting_temperature_by_allen_and_dynes_formula_K": 8.2, "superconducting_gap_meV": 1.3, "gap_spread_percent": 26, "london_penetration_depth_nm": 31, "coherence_length_nm": 54, "sommerfeld_coefficient_with_phonon_enhancement_mJ_per_K2_per_mol_of_formula_units": 6.0, "states_of_both_spins_at_fermi_level_per_eV_per_atom": 1.3, "plasma_energy_eV": 8.9, "root_mean_square_fermi_speed_1e6_m_per_s": 0.64, "coupling_weighted_logarithmic_mean_phonon_energy_meV": 12, "coupling_weighted_root_mean_square_phonon_energy_meV": 14, "lambda_times_mean_square_phonon_energy_meV2": 180, "phonon_energy_below_which_half_of_lambda_lies_meV": 13, "highest_phonon_energy_meV": 21}, "measured": ["The measured resistivity is 12.6 μΩ cm, the value for large thicknesses, at 294 K, on a single-crystal film (Guan, thesis, 2013).", "The measured electron–phonon coupling is 0.78, by tunnelling (quoted by Savrasov and Savrasov, arXiv:cond-mat/9604124, 1996).", "The measured superconducting critical temperature is 4.47 K (quoted by Walter et al., arXiv:cond-mat/0309561, 2003).", "The measured Sommerfeld coefficient is 5.87 mJ/K² per mole of formula units (quoted by Krnel et al., Materials, 2022).", "A measured resistivity includes scattering by defects, and in a magnet by spins.", "The coupling isn't measured directly. It is fitted to a tunnelling spectrum, or worked out from the critical temperature with an assumed Coulomb repulsion.", "A measured coefficient includes the enhancement of the electrons' mass by phonons and by spin fluctuations.", "Measured: Sommerfeld coefficient 5.94 mJ/(K²·mol of atoms) (low-temperature calorimetry).", "Measured: Sommerfeld coefficient 6.15 mJ/(K²·mol of atoms).", "Measured: Sommerfeld coefficient 5.9 mJ/(K²·mol of atoms) (normal state, low-temperature heat capacity).", "Measured: electron–phonon coupling constant 0.68 (tunnelling).", "Measured: electron–phonon coupling constant 0.67 (by McMillan's formula, inverted McMillan formula from Tc and the Debye temperature).", "Measured: electron–phonon coupling constant 0.65 (empirical value).", "Measured: plasma energy 6.2 eV.", "Measured: plasma energy 7.2 eV (295 K, Drude fit).", "Measured: superconducting temperature 4.47 K (bulk).", "Measured: superconducting temperature 4.48 K (zero field).", "Measured: superconducting temperature 4.39 K (A2)."], "ground_state": {"method": "r²SCAN", "program": "dft", "energy_above_hull_meV_per_atom": 9, "magnetic_order": "none"}, "notes_on_the_results": {"notes": ["The values aren't for the structure given, but for the one to which it relaxes again in PBEsol without spin–orbit coupling, where its volume is 2.1% smaller.", "The anisotropic transition temperature is from equations that let the gap vary over the Fermi surface, and follow the density of states away from the Fermi level. At a quarter of that temperature, the middle 90% of the states at the Fermi level have gaps of 1.11 to 1.45 meV, a spread of 26% of their mean.", "With an eighth of the points on the mesh for the Fermi surface, λ comes out 2% higher, and the transition 0.3 K higher. The full mesh's density of states is within 3% of the converged one. The phonons' own mesh wasn't refined. The phonons were calculated directly at none of the wavevectors that would double the primitive cell, so an instability there could be missed.", "The remaining notes are on the crystal's structure and ground state.", "The crystal lies 9 meV per atom above another structure of this formula, a measured one (COD 2105715) in space group P-42_1m."]}, "run_times": {"this_property": ["PBEsol single point (1 atom, 8×8×8 k-mesh): 1 s on 4 vCPUs (AMD EPYC).", "PBEsol relaxation, 2 runs (1 atom): 4 s (17×17×17 k-mesh, 5 steps) and 5 s (23×23×23 k-mesh, 4 steps) on 4 vCPUs (AMD EPYC).", "PBEsol+SOC DFPT electron–phonon coupling with its ground state, Boltzmann resistivity and Eliashberg equations (1 atom, 15×15×15 k-mesh, 5×5×5 q-mesh, 42×42×42 fine k- and q-mesh): 10 min on 60 vCPUs (AMD EPYC).", "Together these used 10 vCPU-hours."]}}